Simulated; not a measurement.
{"formula": "Co8Ir", "space_group": "I4/mmm", "property": "electric field gradients and quadrupole couplings", "method": {"name": "r²SCAN", "program": "dft", "known_error": "These runs use the DFT code's usual PAW data, as the ground state did."}, "notes": ["The gradients are for atoms at rest. Vzz is the tensor's principal value of largest size. A coupling is the size of eQVzz/h, for the isotope's tabulated quadrupole moment Q (Stone, IAEA, INDC(NDS)-0833, 2021). A site's number counts its element's sites in the structure's order.", "Spin–orbit coupling is left out, which can move the gradients at and beside Ir. In our tests it moved some heavy elements' by next to nothing, and Bi's in Bi₂Se₃ by over half.", "The gradients are those of the magnetic state, whose order, uneven filling of the orbitals or slight distortion can give a site a gradient or an asymmetry that the structure's symmetry forbids. Where it makes a site's atoms differ, the largest is given. An NQR line leaves out the hyperfine field of that order, which would split it.", "The remaining notes are on the crystal's structure and ground state.", "The magnetic orders were compared without spin–orbit coupling, which is strong on Ir, and can change which is lowest.", "r²SCAN can give a metal moments that are too large, or that the real one lacks, and can choose the wrong order."], "caution": "Some of these results are doubtful; see the notes after them.", "values": {"sites": {"Co1": {"Vzz_1e21_V_per_m2": 0.39, "asymmetry": 0.69, "isotope": "59Co", "quadrupole_coupling_size_MHz": 3.97, "highest_NQR_line_MHz": 0.809}, "Co2": {"Vzz_1e21_V_per_m2": -1.14, "asymmetry": 0.77, "isotope": "59Co", "quadrupole_coupling_size_MHz": 11.5, "highest_NQR_line_MHz": 2.31}, "Ir": {"Vzz_1e21_V_per_m2": 2.17, "asymmetry": 0.0, "Vzz_axis": "along c", "isotope": "191Ir", "quadrupole_coupling_size_MHz": 42.8, "highest_NQR_line_MHz": 21.4}}}, "structure": {"cell": {"a": 7.567, "c": 3.575}, "sites": [["Co", "8h", 0.3299, 0.3299, 0], ["Co", "8i", 0.3372, 0, 0], ["Ir", "2a", 0, 0, 0]], "relaxed_in": "r²SCAN", "starting_structure": "a calculated one from the Alexandria database"}, "ground_state": {"method": "r²SCAN", "program": "dft", "energy_above_hull_meV_per_atom": null, "magnetic_order": "ferromagnetic"}, "notes_on_the_results": {"notes": ["By Löwdin's projections in the DFT code, Ir's d orbitals hold 8.16 electrons, and dxy + dx²−y² − (dxz + dyz)/2 − dz² is −0.02, with z along the axis of Vzz. These counts move charge from anions to cations, so they compare only between sites with like neighbours, and to about 0.03 electron. A positive imbalance makes Vzz more positive, but uneven p orbitals, which aren't counted, often outweigh it.", "The gradient at Ir is less sure than the known error says.", "At Co1 and Co2, a coarser mesh of k-points may change the gradient by up to a quarter, or by 0.04 × 10²¹ V/m² where it is small.", "The remaining notes are on the crystal's structure and ground state.", "We don't give the energy above the hull, which is in doubt."]}, "run_times": {"this_property": ["r²SCAN single point with electric field gradients (9 atoms, 3,993 k-points, spin-polarised): 56 s on 16 vCPUs (Intel Xeon).", "r²SCAN single point with electric field gradients on a coarser k-mesh as a check (9 atoms, 2,187 k-points, spin-polarised): 1.7 min on 4 vCPUs (Intel Xeon).", "r²SCAN single point (9 atoms, 1,029 k-points, spin-polarised): 1.8 min on 4 vCPUs (AMD EPYC).", "Together these used 29 vCPU-minutes."]}}